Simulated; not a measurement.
{"film": "amorphous Ga₂O₃", "defect": "one added O", "series": "Added O atoms in amorphous Ga₂O₃, from site to site", "method": "Plane-wave PAW DFT in our DFT code, at the one k-point (¼, ¼, ¼) and at the film's own fixed lattice. r²SCAN found the structures, with the middle of a smooth cutoff at 330 eV in the searches and then at 540 eV. HSE06, DD-PBE0 and HISS are single points at those structures, at 510 eV. DD-PBE0 has 1/ε∞ = 0.307 of exact exchange, by the film's calculated ε∞, and HISS is a double range-separated hybrid. An even number of electrons was relaxed without spin, and then tested for a lower magnetic state in r²SCAN, but in the hybrids only at a peroxide's saddles with a narrow gap. \"HSE06, relaxed\" is no single point, but has each structure converged again in HSE06. At each charge DFT relaxed starting structures about the site. Where a first round of those gave a form of the wanted sort, with an even number of electrons, a learned potential proposed more. The lowest form of that sort was taken, which needn't be the lowest in the cell. Where hops were searched, it then settled, step by step, into any lower minimum that it reaches with its charge kept, either over less than 0.2 eV or, if that minimum is no hop away, by a way no higher than its lowest hop. The film wasn't annealed about it. At −2 the added O is an oxide ion like the rest, and is taken to be the one that is left over when all O are matched to the perfect film's sites by the least movement. At 0 two O are bonded, as a peroxide. The first starts lay within about 3.5 Å of the chosen O, and were followed wherever they relaxed to. The charge −1, which has one hole within 4.2 Å of the added O, was searched from their forms. A single hole counts as trapped if two atoms have at least 0.45 of its spin in r²SCAN, by Hirshfeld's moments. r²SCAN tends to spread a hole, and to distort the film too little about it. It may find none where a hybrid would, and the hybrids' single points may bind one too weakly. That, or a missed form, would make the correlation energy U too low. So a hole was also relaxed in HSE06 directly, with the metals pushed back from one O near the defect, and the spin set there. It began from r²SCAN's lowest minimum, or from the form with no hole, and r²SCAN's starts may include its result. In \"HSE06, relaxed\", levels and comparisons between sites take the lower of the two forms, unless that hole went over 4.2 Å away. Where it's over 0.1 eV the lower, those comparisons leave out the other methods' values that involve this charge, as a film's means always do. They leave out those values in every method where HSE06's hole didn't stay at the defect, and r²SCAN's lies over 0.2 eV above one that spread or went elsewhere. A formation energy has the Fermi level at the same method's conduction edge, counts O from ½O₂ at rest, and has Kumagai and Oba's correction for a charge's images. A level (q/q′) is the Fermi level at which those charges' lowest forms tie. Unless they say otherwise, levels are counted from the same method's conduction edge in the perfect cell, with its atoms at rest, so a positive one is in the band. The valence edge is that cell's highest filled level, and a level under it means that the holes would rather be in the band. Two charges' forms may lie at different places, and what is calculated from both then includes the energy of that move. The edges are from a 2×2×2 mesh through Γ. Electrons that spread over more than a quarter of the atoms are the band's, and give no value. Atoms' charges and spins, lengths and harmonic wavenumbers are r²SCAN's, the last with all but the defect's own atoms held. A free energy adds the ideal gases, those atoms' modes and an O₂'s spin states, less the chosen O's three modes for each O of the film that those atoms include or replace, and no other change in the film's vibrations or edges. To see whether the glass itself had relaxed, each of r²SCAN's forms was undone and relaxed, which can miss a gain. A form one hop away wasn't, and may include one. It's the end of a hop that was recorded, and others may end lower. In, Ga and Zn count as bonded to O, F or N within 2.65, 2.35 and 2.5 Å, and to Cl within 0.35 more. Two anions are bonded within 2.1 Å, or 2.3 with Cl. A metal's count of O leaves out an added O₂. Its bond to O is broken or made if it passes that length by 0.15 Å on both sides. Coordinates are in Å from the middle of the defect's anions, or from the O that has most of a lone hole, as are a form's distances to the chosen site and to other forms. The film's change leaves out any atom that is added or taken out, with its bonds.", "film's_making": "The film is modelled by 8 cubic, periodic and stoichiometric cells of 180 atoms, with no surface and no hydrogen of their own. A learned potential cooled each from a melt, at 10 K/ps from 1,900 to 700 K, at no pressure. r²SCAN relaxed the cells to zero pressure, though a cube keeps a shear stress of about 1 GPa, and aged them: it put a vacancy (neutral, and +2) or a proton at each O, or a hydride beside each metal atom, relaxed, undid that and relaxed again, and kept any form that was over 0.04 eV lower with no O–O or metal–metal bond. A wider search can still find lower ones. A sputtered or ALD film isn't made so, and its structure may differ.", "known_errors": "At 30 sites of ten such defects in three compositions, r²SCAN's search was repeated with up to twice the starts and other random shakes. Of their 55 forms, 51 kept their energy within 0.05 eV. The other four differed by 0.3 to 0.5 eV (20 to 35% of r²SCAN's mean gap), two each way, so a search can miss a lower form. In cells four times as large, relaxed again in r²SCAN at the lower cutoff and with no new search, 55 formation energies moved by 0.13 eV, and 39 levels by 0.12 (root mean squares; both about 9% of that gap). Those of charged added O, of two holes and of two trapped electrons moved by up to 0.5. At the same structures, 16 r²SCAN levels differed in VASP by 0.04 eV, and 47 formation energies by 0.08 (root mean squares; 3 and 6% of that gap). From each method's conduction edge, 27 two-electron levels of added O, and of N, F or Cl in an O's place, lay on average 0.60 eV higher in r²SCAN than in the RPA with G₀W₀'s edge, and 0.42 higher in HSE06 (20 and 14% of G₀W₀'s gap). DD-PBE0's and HISS's differed from the RPA's by 2 and 4% of it (root mean squares).", "lab_check": "No energy or level of this defect in an amorphous film was compared with a measurement, so those and their trends with composition are unchecked. We found no sound measured energy of a peroxide of In, Ga or Zn. In crystals, the enthalpies of making Li₂O₂, SrO₂ and BaO₂ from their metals' oxides and O₂ were compared with measured ones, at 298 K and with r²SCAN's harmonic modes. HSE06's were too high by 0.29 eV for each added O (a root mean square; 49% of their size), which misses our bar of 0.2 eV, DD-PBE0's by 49%, HISS's by 41% and r²SCAN's by 27%. HSE06's changes between metals were off by 17% of the measured changes, within our bar of 50%. HSE06's gap of amorphous InGaZnO₄ is 21% under measured ones, and DD-PBE0's and HISS's are 8 to 9% over.", "cell": {"atoms": "Ga72 O108", "side_Å": 12.88, "film's_density_g/cm³": 5.26}, "site": "cell 2, site 148, an O that was chosen at random, apart from its cell's others", "cell's_gap_eV": {"r²SCAN": 2.5, "HSE06": 3.67, "DD-PBE0": 4.98, "HISS": 4.73, "HSE06, relaxed": 3.7}, "calculated_static_permittivity_in_the_correction": 11.1, "charges": [{"charge": "0", "starting_structures": "51", "it_is": "a peroxide ion", "bonds": ["O–O at 1.447 Å"], "its_anions": [{"atom": "O", "its_metals_(and_how_many_O_each_has)": "Ga at 1.92 Å (5 O), Ga at 2.08 Å (5 O)", "Bader_charge_e": -0.71}, {"atom": "O", "its_metals_(and_how_many_O_each_has)": "Ga at 1.89 Å (4 O), Ga at 2.10 Å (5 O)", "Bader_charge_e": -0.69}], "from_the_chosen_site_Å": 2.85, "film's_change": {"furthest_move": "Ga by 0.67 Å", "move_over_0.5_Å": "1 Ga and 1 O", "bonds_broken": "1 Ga–O"}, "atoms_within_3.5_Å_xyz": "O -0.27 0.08 -0.67; O 0.27 -0.08 0.67; Ga -0.28 -1.58 1.67; Ga 0.34 1.85 1.50; Ga -2.04 -0.15 -1.38; Ga 0.65 0.87 -2.35; O 2.21 0.88 -1.34; O -1.53 1.62 1.66; O 0.75 2.79 -0.03; O 0.84 -2.82 -0.24; O -1.16 0.75 -2.75; O -2.14 -2.00 -1.26; O 1.98 1.34 2.17; O -3.34 0.55 -0.27; O -1.65 -1.04 2.85; O 1.22 -1.84 2.67", "its_own_atoms'_wavenumbers_cm⁻¹": [948, 578, 473, 378, 302, 197], "formation_energy_eV": {"r²SCAN": 1.18, "HSE06": 1.34, "DD-PBE0": 1.33, "HISS": 1.31, "HSE06, relaxed": 1.33}, "to_add_for_a_free_energy_eV": {"against": "0.2 bar of O₂"}}, {"charge": "−1", "starting_structures": "8", "its_anions": [{"atom": "O", "its_metals_(and_how_many_O_each_has)": "Ga at 1.94 Å (5 O), Ga at 2.04 Å (5 O)", "Bader_charge_e": -0.91, "spin": 0.64}], "atoms_with_at_least_0.1_of_the_hole's_spin": [{"atom": "O", "its_metals_(and_how_many_O_each_has)": "Ga at 1.94 Å (5 O), Ga at 2.04 Å (5 O)", "Bader_charge_e": -0.91, "spin": 0.64, "is_the_defect's_own_atom": true}, {"atom": "O", "its_metals_(and_how_many_O_each_has)": "Ga at 1.84 Å (5 O), Ga at 1.88 Å (5 O), Ga at 1.92 Å (5 O)", "Bader_charge_e": -1.2, "spin": 0.23, "from_the_first_Å": 2.23, "is_the_defect's_own_atom": false}], "from_the_chosen_site_Å": 1.64, "film's_change": {"furthest_move": "O by 1.01 Å", "move_over_0.5_Å": "3 O and 1 Ga", "bonds_broken": "1 Ga–O", "bonds_made": "1 Ga–O"}, "atoms_within_3.5_Å_xyz": "O 0.00 0.00 0.00; Ga 1.06 -0.79 -1.42; Ga 0.69 -0.50 1.86; O 1.56 1.03 1.21; O -0.59 -1.69 -1.60; Ga -1.24 -2.16 0.06; O 0.10 -2.25 1.37; O 2.60 -1.03 -0.34; O 1.89 0.99 -1.89; O -0.86 -0.07 2.84; Ga 2.87 0.97 -0.19; Ga 1.03 2.77 0.98; O -2.73 1.45 -0.59; O -0.87 2.64 1.51; Ga -1.59 2.74 -0.13; O -2.77 -1.38 0.83; O 0.24 3.11 -0.78", "formation_energy_eV": {"r²SCAN": -0.2, "HSE06": -0.07, "DD-PBE0": -0.62, "HISS": -0.5, "HSE06, relaxed": -0.09}, "of_which_the_images'_correction_in_r²SCAN_eV": 0.1, "the_hole_as_it_relaxed_in_HSE06_directly,_with_that_method's_lengths_and_spins": {"its_anions": [{"atom": "O", "its_metals_(and_how_many_O_each_has)": "Ga at 1.95 Å (5 O), Ga at 2.05 Å (5 O)", "spin": 0.7}], "atoms_with_at_least_0.1_of_the_hole's_spin": [{"atom": "O", "its_metals_(and_how_many_O_each_has)": "Ga at 1.95 Å (5 O), Ga at 2.05 Å (5 O)", "spin": 0.7, "is_the_defect's_own_atom": true}, {"atom": "O", "its_metals_(and_how_many_O_each_has)": "Ga at 1.84 Å (5 O), Ga at 1.87 Å (5 O), Ga at 1.91 Å (5 O)", "spin": 0.21, "from_the_first_Å": 2.2, "is_the_defect's_own_atom": false}], "from_the_chosen_site_Å": 1.63, "from_the_other_charges'_forms_Å": {"0": 2.3, "−2": 0.3}, "film's_change": {"furthest_move": "O by 1.00 Å", "move_over_0.5_Å": "3 O and 1 Ga", "bonds_broken": "1 Ga–O", "bonds_made": "1 Ga–O"}, "formation_energy_eV": {"HSE06, relaxed": -0.09}}}, {"charge": "−2", "starting_structures": "39", "it_is": "an oxide ion", "its_anions": [{"atom": "O", "its_metals_(and_how_many_O_each_has)": "Ga at 1.91 Å (5 O), Ga at 1.93 Å (5 O), Ga at 1.96 Å (5 O)", "Bader_charge_e": -1.31}], "from_the_chosen_site_Å": 1.87, "film's_change": {"furthest_move": "O by 1.07 Å", "move_over_0.5_Å": "4 O and 1 Ga", "bonds_broken": "1 Ga–O", "bonds_made": "1 Ga–O"}, "atoms_within_3.5_Å_xyz": "O 0.00 0.00 0.00; Ga 1.11 -0.54 -1.45; Ga 0.83 -0.19 1.73; Ga -0.99 -1.69 0.01; O -0.40 -1.62 -1.78; O 0.27 -2.02 1.42; O 1.80 1.35 1.27; O 2.72 -0.75 -0.40; O -0.69 0.24 2.81; O -2.63 -1.07 0.80; O 1.93 1.26 -1.90; Ga 2.96 1.23 -0.21; O -2.61 1.77 -0.63; O -0.72 2.92 1.48; Ga -1.44 3.04 -0.16; Ga 1.20 3.04 0.95", "its_own_atoms'_wavenumbers_cm⁻¹": [602, 497, 416], "highest_filled_Kohn–Sham_level,_where_it's_over_the_valence_edge_and_lies_at_the_defect,_from_the_conduction_edge_eV": {"r²SCAN": -1.75, "HSE06": -2.87, "DD-PBE0": -4.14, "HISS": -3.85, "HSE06, relaxed": -2.9}, "formation_energy_eV": {"r²SCAN": -1.75, "HSE06": -2.0, "DD-PBE0": -3.09, "HISS": -2.88, "HSE06, relaxed": -2.05}, "of_which_the_images'_correction_in_r²SCAN_eV": 0.49, "to_add_for_a_free_energy_eV": {"against": "0.2 bar of O₂", "100 °C": 0.41}}], "between_the_charges'_forms_in_r²SCAN_Å": {"0 and −1": 2.3, "0 and −2": 2.1, "−1 and −2": 0.3}, "levels_from_the_conduction_edge_eV": {"(0/−2)": {"r²SCAN": -1.46, "HSE06": -1.67, "DD-PBE0": -2.21, "HISS": -2.1, "HSE06, relaxed": -1.69}, "(0/−1)": {"r²SCAN": -1.38, "HSE06": -1.41, "DD-PBE0": -1.95, "HISS": -1.82, "HSE06, relaxed": -1.42}, "(−1/−2)": {"r²SCAN": -1.55, "HSE06": -1.93, "DD-PBE0": -2.47, "HISS": -2.38, "HSE06, relaxed": -1.96}}, "those_levels_over_the_valence_edge_eV": {"(0/−2)": {"r²SCAN": 1.03, "HSE06": 2.0, "DD-PBE0": 2.77, "HISS": 2.63, "HSE06, relaxed": 2.01}, "(0/−1)": {"r²SCAN": 1.11, "HSE06": 2.26, "DD-PBE0": 3.03, "HISS": 2.91, "HSE06, relaxed": 2.28}, "(−1/−2)": {"r²SCAN": 0.95, "HSE06": 1.74, "DD-PBE0": 2.51, "HISS": 2.35, "HSE06, relaxed": 1.75}}, "correlation_energy_U,_the_second_electron's_level_less_the_first's_eV": {"r²SCAN": -0.16, "HSE06": -0.52, "DD-PBE0": -0.52, "HISS": -0.56, "HSE06, relaxed": -0.53}, "stablest_of_these_charges_at_the_conduction_edge,_before_any_hop": {"r²SCAN": "−2", "HSE06": "−2", "DD-PBE0": "−2", "HISS": "−2", "HSE06, relaxed": "−2"}, "those_methods_agree_on_it": true, "notes": ["At charge −2, the film doesn't go back once the defect is undone, but in r²SCAN stays 0.08 eV over where it began."], "note_on_the_runs": "A run of rough relaxations has up to four, with the time of all and the steps of the longest.", "run_times": ["rough r²SCAN relaxations of a search, in our DFT code, 36 runs (180 to 181 atoms): 125 to 1,755 s each on 4 vCPUs (AMD EPYC, Intel Xeon).", "relaxations with a learned potential, and not DFT, 2 runs (181 atoms): 6 to 8 s each on one shared H100.", "r²SCAN relaxation and single point, in our DFT code, 5 runs (180 to 181 atoms): 193 to 315 s each on 8 vCPUs (AMD EPYC, Intel Xeon).", "single points in HSE06, DD-PBE0, HISS, with the search for lower states, in our DFT code, 3 runs (181 atoms): 46 to 101 s each on one H100.", "HSE06 relaxation and single point, in our DFT code, 4 runs (181 atoms): 21 to 57 s each on one H100.", "r²SCAN force constants by finite differences, in our DFT code, 3 runs (180 to 181 atoms): 169 to 480 s each on 8 vCPUs (AMD EPYC).", "the molecule O₂ in each method, in our DFT code (2 atoms): 46 s on one H200.", "rough r²SCAN relaxations of a search, in our DFT code (180 atoms): 33 s on 8 vCPUs (AMD EPYC).", "single points in HSE06, DD-PBE0, HISS, with the search for lower states, in our DFT code (180 atoms): 35 s on one H200.", "HSE06 relaxation and single point, in our DFT code (180 atoms): 20 s on one H200.", "single points in r²SCAN, HSE06, DD-PBE0, HISS, with the search for lower states, in our DFT code (180 atoms): 117 s on one H200.", "single points in HSE06, with the search for lower states, in our DFT code (180 atoms): 35 s on one H200."]}